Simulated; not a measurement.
{"formula": "ZnCr2O4", "space_group": "Fd-3m", "property": "the electronic and static permittivities, Born charges and optical vibrations at Γ", "method": {"name": "the dielectric response, starting from the crystal as relaxed in revPBE", "program": "our DFT code", "run_in": "revPBE", "as_run": ["Our DFT code calculated the response to a field and the vibrations at Γ by perturbation theory in revPBE, for the relaxed crystal, in its magnetic order and averaged over that order's domains."], "by_quantity": ["birefringence: revPBE, of the electrons alone, at long wavelengths; in size", "refractive index: revPBE, of the electrons alone, at long wavelengths"], "in_general": "Perturbation theory gives the electronic permittivity and, except in most magnets, the Born charges. Where it can't take the ground state's functional, another stands in. Harmonic vibrations give the ions' part. Against measurements, r²SCAN's electronic permittivity was typically 5% off (HSE06's 2%), at worst 31% high or 66% low, and the top frequency 3%. Across 120 crystals, r²SCAN's static permittivity was typically 4% off below 20, and 21% above. Our DFT code gives the electrons' response and force constants. A repeat uses VASP. Our own scripts take slopes where runs give only forces or Berry phases, impose symmetry and sum rules, find the modes, and apply Gonze and Lee's formulas."}, "notes": ["Our DFT code calculated the response to a field and the vibrations at Γ by perturbation theory in revPBE, for the relaxed crystal, in its magnetic order and averaged over that order's domains."], "values": {"electronic_permittivity": 5.91, "static_permittivity": 11.6, "refractive_index": 2.431, "birefringence": 0, "lowest_optical_vibration_at_Γ_in_cm⁻¹": 165, "highest_vibration_at_Γ_without_the_longitudinal_shift_in_cm⁻¹": 630, "highest_vibration_at_Γ_with_the_longitudinal_shift_in_cm⁻¹": 632}, "structure": {"origin_choice": 2, "cell": {"a": 8.445}, "sites": [["Zn", "8a", 0.125, 0.125, 0.125], ["Cr", "16d", 0.5, 0.5, 0.5], ["O", "32e", 0.2618, 0.2618, 0.2618]], "relaxed_in": "revPBE", "starting_structure": "a measured one from the Crystallography Open Database"}, "notes_on_the_results": {"notes": ["Electronic permittivity ε∞, with the ions held: 5.91. Well below the gap and above the vibrations, the mean gives a refractive index of 2.431.", "Born charges in e, as means over directions: Zn +2.37, Cr +2.96 (principal values +2.28, +2.28 and +4.31), O −2.07.", "Static permittivity, with the ions free and the cell held: 11.6. Of the 5.69 that the ions add to the mean, 3.76 comes from the vibration at 445 cm⁻¹ (kinetic energy 67% O and 33% Cr), 0.80 from that at 165 cm⁻¹ (55% Zn, 32% Cr and 13% O) and 0.58 from that at 325 cm⁻¹ (69% Cr, 17% Zn and 15% O). The polar vibrations' mean frequency, weighted by what each adds and taken over inverse squares, is 320 cm⁻¹.", "Optical vibrations at Γ, without the longitudinal shift, in cm⁻¹: 165* (×3), 169 (×3), 200 (×3), 273 (×2), 325* (×3), 397 (×3), 398, 415 (×3), 415 (×2), 445* (×3), 447 (×2), 461 (×3), 552 (×3), 556* (×3), 601, 630. Those marked * are infrared-active. The lowest one's kinetic energy is 55% Zn, 32% Cr and 13% O, and the highest one's 100% O. With the field that a long polar wave brings, the highest frequency in any direction is 632 cm⁻¹, and that vibration's kinetic energy is 72% O and 26% Cr."]}, "run_times": {"this_calculation": ["Our DFT code, revPBE DFPT Γ-point phonons, permittivity and Born charges with their ground state (28 atoms, 64 k-points, 64-point k-mesh for the field's response in a reduced basis, spin-polarised): 18 min on 16 vCPUs (Intel Xeon)."]}}